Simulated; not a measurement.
{"title": "Electromigration barriers: the Al adatom on Al3Nb(110)", "crystal": {"formula": "Al3Nb", "structure": "D022", "space group": "I4/mmm (139)", "r²SCAN conventional cell's edges in Å, and its angles": [3.834, 3.834, 8.579, 90.0, 90.0, 90.0]}, "face": "An ideal cut, bare and relaxed, with no search for a reconstruction or segregation. It has Al outermost. Of this plane's 2 ideal cuts it's the lowest in r²SCAN, at the exact composition. Those cuts are all between whole layers. A face with only part of its top layer wasn't among them, and can be lower.", "method": "Plane-wave PAW DFT, in a periodic slab of 64 atoms, 9.4 Å thick, with its lowest layers held, about 15 Å of vacuum and a dipole correction, at the perfect crystal's lattice at 0 K, with no spin–orbit coupling or zero-point energy. The learned potential PET-MAD proposed the starting structures, and gives none of the values. Structures and vibrations are r²SCAN's, without spin, with 0.25 eV of Gaussian smearing and k-points about 0.21 Å⁻¹ apart. Energies are single points on an interpolated mesh that is twice as fine, extrapolated from 0.15 eV of smearing to none, each with a search for lower electronic and magnetic states at 0.31 Å⁻¹. PBEsol and RPBE take those structures, scaled to their own volumes of the crystal. The smooth cutoff's middle is 360 eV in r²SCAN and 360 eV in the others.", "lab_check": "This method missed its lab check. The main method differed from 11 measured barriers of a metal's own adatom, on faces of Al, Cu, Ir, Rh and W, by 22% on average (9 too high), and gave no value for 1 more. Our limit for passing is 20%. Vacancies, formation energies and compounds' faces are unchecked.", "our_tests": "In r²SCAN, on pure metals, larger slabs moved 47 defects' easiest barriers on average by 5% of their mean size (0.29 eV at most, and 8 by over 10%), their formation energies by 10% (0.22 eV, and 22), and 39 activation energies by 4% (0.28 eV, and 7). Denser k-points moved barriers and activation energies by under 1% on average, and δD's prefactor by up to twofold. Compounds' faces weren't tested so. A search can miss a lower form or route. ", "about": "As this defect travels it carries 1 Al atom with it. A migration barrier is the highest saddle of the lowest route found on which the defect advances without end, over the lowest form that has the same atoms, which needn't lie on that route. How much it carries depends on its number too, so the activation energy adds its formation energy, with atoms taken from or given to the bulk. That is an effective energy at 300 °C, with the chemical potentials that the bulk's single defects set at the exact composition. δD is its number per area in equilibrium, with its vibrations' entropy, times its diffusion coefficient and an atom's volume, on a terrace with no steps or thermal expansion. Neither δD nor the activation energy is given where it forms for under 0.15 eV in this slab, since a face with so cheap a defect wouldn't stay as it was cut. Rates are from classical harmonic transition-state theory, with the forms in equilibrium with each other, and are poor for barriers under about 0.15 eV. All methods use r²SCAN's vibrations of all the free atoms, in which any mode under 0.9 THz counts as that, but for a saddle's unstable one. Diffusion is that of a walk on the listed hops. A hop with no prefactor of its own takes that of r²SCAN's limiting one, and a form with no vibrations of its own takes the entropy of r²SCAN's lowest. The walk's count of parallel paths can be threefold off. The temperatures stand for a working chip, an accelerated test and the hottest step in making its wiring, at zero pressure. The current's force isn't calculated here. Lengths are in Å, volumes in Å³, charges in e and moments in μB. Bader charges are rough, and are left out where the program found their basins unstable.", "search": {"about": "The potential tried the extra atom's hops, alone and in exchange with a neighbour. The defect could have at most two further misplaced atoms or empty sites, within about 5 Å, and no deeper than 1.6 Å. It sought no saddle over 7 eV. r²SCAN screened the likely hops by single points, and refined the lowest routes by climbing-image elastic bands.", "on the potential": {"forms": 3, "elastic bands": 7}, "in r²SCAN": {"single points": 4, "relaxations": 2, "elastic bands": 2}}, "effective formation energy of its lowest form, eV": {"PBEsol": 0.6}, "supercell": [[10.1489, 0.0, 0.0], [4.3537, 9.1676, 0.0], [0.0, 0.0, 24.0]], "top layers of the clean face, in r²SCAN": {"Al": {}, "Nb": {}}, "forms, with energies over each method's lowest": [{"form": 1, "energy, eV": {"r²SCAN": 0.0, "PBEsol": 0.0, "RPBE": 0.0}, "in r²SCAN": {"parts": [{"part": "Al adatom", "height over the top": 1.3, "straight beneath": "Al, 2.6 down", "neighbours": {"Al": "1 at 2.62, 4 at 2.80"}}], "structure": {"elements, in order": "Al24Nb8Al25Nb8", "positions": [[0.0, 0.0, 6.5], [2.5372, 0.0, 7.8557], [1.0884, 2.2919, 7.8557], [3.6257, 2.2919, 9.2114], [1.0884, 2.2919, 10.5671], [2.5372, 0.0, 10.5671], [2.1769, 4.5838, 6.5], [4.7141, 4.5838, 7.8557], [3.2653, 6.8757, 7.8557], [5.8025, 6.8757, 9.2114], [3.2653, 6.8757, 10.5671], [4.7141, 4.5838, 10.5671], [5.0744, 0.0, 6.5], [7.6117, 0.0, 7.8557], [6.1629, 2.2919, 7.8557], [8.7001, 2.2919, 9.2114], [6.1629, 2.2919, 10.5671], [7.6117, 0.0, 10.5671], [7.2513, 4.5838, 6.5], [9.7885, 4.5838, 7.8557], [8.3397, 6.8757, 7.8557], [10.877, 6.8757, 9.2114], [8.3397, 6.8757, 10.5671], [9.7885, 4.5838, 10.5671], [3.6257, 2.2919, 6.5], [0.0, 0.0, 9.2114], [5.8025, 6.8757, 6.5], [2.1769, 4.5838, 9.2114], [8.7001, 2.2919, 6.5], [5.0744, 0.0, 9.2114], [10.877, 6.8757, 6.5], [7.2513, 4.5838, 9.2114], [-0.0075, -0.0042, 11.9174], [2.5344, -0.0077, 13.2601], [1.0795, 2.2936, 13.2602], [3.625, 2.2926, 14.5476], [3.6246, 2.2919, 17.1652], [2.5356, 0.0229, 15.9286], [2.171, 4.593, 11.9089], [4.7162, 4.5926, 13.2601], [3.2609, 6.8776, 13.26], [5.8019, 6.8762, 14.8574], [3.2629, 6.8882, 15.8829], [4.7143, 4.5618, 15.9287], [5.0797, -0.0084, 11.909], [7.6108, -0.0035, 13.26], [6.171, 2.2912, 13.2601], [8.6997, 2.2926, 14.8574], [6.1424, 2.3031, 15.9285], [7.621, -0.0059, 15.8829], [7.2583, 4.5888, 11.9174], [9.7887, 4.5885, 13.26], [8.3433, 6.8748, 13.26], [10.8765, 6.8763, 14.8546], [8.3411, 6.8645, 15.8829], [9.7781, 4.5911, 15.8829], [1.1079, 2.2821, 15.9286], [3.6254, 2.2923, 11.8953], [5.8022, 6.8761, 11.9501], [2.1808, 4.5772, 14.6457], [8.6998, 2.2923, 11.9501], [5.0695, 0.0078, 14.6457], [10.8767, 6.8761, 11.9427], [7.2443, 4.5804, 14.6409], [0.0059, 0.0047, 14.6409]]}}}], "hops, with energies likewise": [{"hop": 1, "from form": 1, "to form": 1, "moves": ["Al goes 5.42 Å"], "saddle, eV": {"r²SCAN": 0.91, "PBEsol": 0.87, "RPBE": 0.84}, "r²SCAN Vineyard prefactor from form 1, THz": 25.0}, {"hop": 2, "from form": 1, "to form": 1, "moves": ["Al goes 2.84 Å, from off the sites to Al's site", "Al goes 2.84 Å, from Al's site to off the sites"], "saddle, eV": {"r²SCAN": 1.07, "PBEsol": 0.9, "RPBE": 0.94}, "r²SCAN Vineyard prefactor from form 1, THz": 7.5}], "directions": {"along [-110]": {"the hops in one period of r²SCAN's route, each in some orientation and sense": [1], "limiting hop": {"r²SCAN": 1, "PBEsol": 1, "RPBE": 1}, "migration barrier, eV": {"r²SCAN": 0.91, "PBEsol": 0.87, "RPBE": 0.84, "spread": "0.07 eV, or 8% of their mean size"}, "activation energy, with its formation, eV": {"r²SCAN": 1.55, "PBEsol": 1.47, "RPBE": 1.41, "spread": "0.14 eV, or 9% of their mean size"}, "rates": {"r²SCAN unstable mode, i THz": 3.1, "r²SCAN Vineyard prefactor from form 1, in the fixed cell, THz": 25.0, "log10 of the passages over one such saddle each way, per second, over the number of defects in the lowest form": {"100 °C": {"r²SCAN": 1.0, "PBEsol": 1.7, "RPBE": 2.0, "spread": 1.0}, "300 °C": {"r²SCAN": 5.4, "PBEsol": 5.8, "RPBE": 6.0, "spread": 0.6}, "400 °C": {"r²SCAN": 6.5, "PBEsol": 6.9, "RPBE": 7.1, "spread": 0.6}}}, "log10 of the defect's own diffusion coefficient at 300 °C, in cm²/s": {"r²SCAN": -9.2, "PBEsol": -8.7, "RPBE": -8.5}, "log10 of δD, in cm³/s": {"100 °C": {"r²SCAN": -29.2, "PBEsol": -28.1, "RPBE": -27.3, "spread": 1.9}, "300 °C": {"r²SCAN": -21.9, "PBEsol": -21.2, "RPBE": -20.7, "spread": 1.2}, "400 °C": {"r²SCAN": -19.9, "PBEsol": -19.3, "RPBE": -18.8, "spread": 1.1}}, "limiting saddle, in r²SCAN": {"moving atoms": [{"element": "Al", "off the straight line": 0.08, "neighbours": {"Nb": "1 at 2.74", "Al": "4 at 2.87"}, "Bader charge": 0.18}], "structure": {"elements, in order": "Al24Nb8Al25Nb8", "positions": [[0.0, 0.0, 6.5], [2.5372, 0.0, 7.8557], [1.0884, 2.2919, 7.8557], [3.6257, 2.2919, 9.2114], [1.0884, 2.2919, 10.5671], [2.5372, 0.0, 10.5671], [2.1769, 4.5838, 6.5], [4.7141, 4.5838, 7.8557], [3.2653, 6.8757, 7.8557], [5.8025, 6.8757, 9.2114], [3.2653, 6.8757, 10.5671], [4.7141, 4.5838, 10.5671], [5.0744, 0.0, 6.5], [7.6117, 0.0, 7.8557], [6.1629, 2.2919, 7.8557], [8.7001, 2.2919, 9.2114], [6.1629, 2.2919, 10.5671], [7.6117, 0.0, 10.5671], [7.2513, 4.5838, 6.5], [9.7885, 4.5838, 7.8557], [8.3397, 6.8757, 7.8557], [10.877, 6.8757, 9.2114], [8.3397, 6.8757, 10.5671], [9.7885, 4.5838, 10.5671], [3.6257, 2.2919, 6.5], [0.0, 0.0, 9.2114], [5.8025, 6.8757, 6.5], [2.1769, 4.5838, 9.2114], [8.7001, 2.2919, 6.5], [5.0744, 0.0, 9.2114], [10.877, 6.8757, 6.5], [7.2513, 4.5838, 9.2114], [0.0, 0.0001, 11.9182], [2.5363, -0.0027, 13.2547], [1.0841, 2.2907, 13.2602], [3.6231, 2.2958, 14.7965], [2.1773, 4.5842, 17.2402], [2.5505, 0.0038, 15.8813], [2.1768, 4.5839, 11.8791], [4.717, 4.5871, 13.2601], [3.2694, 6.8771, 13.2602], [5.7909, 6.8685, 14.879], [3.2625, 6.8838, 15.9169], [4.7202, 4.578, 15.9167], [5.0745, 0.0001, 11.9076], [7.6124, 0.0029, 13.2547], [6.1658, 2.2914, 13.2547], [8.7115, 2.2992, 14.8789], [6.1536, 2.2816, 15.8812], [7.5982, -0.0036, 15.8815], [7.2512, 4.5839, 11.9182], [9.7854, 4.5807, 13.2601], [8.3367, 6.8764, 13.2547], [10.8793, 6.872, 14.7965], [8.3489, 6.8862, 15.8814], [9.7823, 4.5897, 15.9165], [1.0911, 2.284, 15.9166], [3.6298, 2.2854, 11.9345], [5.8024, 6.8757, 11.9498], [2.1767, 4.5839, 14.5025], [8.7001, 2.292, 11.9498], [5.0744, 0.0, 14.635], [10.8727, 6.8824, 11.9345], [7.2513, 4.5839, 14.6557], [-0.0001, 0.0001, 14.6559]]}}}, "across [-110]": {"the hops in one period of r²SCAN's route, each in some orientation and sense": [2], "limiting hop": {"r²SCAN": 2, "PBEsol": 2, "RPBE": 2}, "migration barrier, eV": {"r²SCAN": 1.07, "PBEsol": 0.9, "RPBE": 0.94, "spread": "0.17 eV, or 17% of their mean size"}, "activation energy, with its formation, eV": {"r²SCAN": 1.7, "PBEsol": 1.51, "RPBE": 1.51, "spread": "0.20 eV, or 13% of their mean size"}, "rates": {"r²SCAN unstable mode, i THz": 1.6, "r²SCAN Vineyard prefactor from form 1, in the fixed cell, THz": 7.5, "log10 of the passages over one such saddle each way, per second, over the number of defects in the lowest form": {"100 °C": {"r²SCAN": -1.6, "PBEsol": 0.7, "RPBE": 0.2, "spread": 2.3}, "300 °C": {"r²SCAN": 3.4, "PBEsol": 4.9, "RPBE": 4.6, "spread": 1.5}, "400 °C": {"r²SCAN": 4.8, "PBEsol": 6.1, "RPBE": 5.8, "spread": 1.3}}}, "log10 of the defect's own diffusion coefficient at 300 °C, in cm²/s": {"r²SCAN": -11.0, "PBEsol": -9.5, "RPBE": -9.8}, "log10 of δD, in cm³/s": {"100 °C": {"r²SCAN": -31.8, "PBEsol": -29.1, "RPBE": -29.1, "spread": 2.7}, "300 °C": {"r²SCAN": -23.7, "PBEsol": -22.0, "RPBE": -22.0, "spread": 1.7}, "400 °C": {"r²SCAN": -21.5, "PBEsol": -20.0, "RPBE": -20.0, "spread": 1.5}}, "limiting saddle, in r²SCAN": {"moving atoms": [{"element": "Al", "off the straight line": 0.8, "neighbours": {"Al": "1 at 2.49, 1 at 2.68, 1 at 2.81, 1 at 3.00, 1 at 3.17", "Nb": "1 at 2.64"}}, {"element": "Al", "off the straight line": 0.8, "neighbours": {"Al": "1 at 2.49, 1 at 2.68, 1 at 2.81, 1 at 3.00, 1 at 3.17", "Nb": "1 at 2.64"}}], "structure": {"elements, in order": "Al24Nb8Al25Nb8", "positions": [[0.0, 0.0, 6.5], [2.5372, 0.0, 7.8557], [1.0884, 2.2919, 7.8557], [3.6257, 2.2919, 9.2114], [1.0884, 2.2919, 10.5671], [2.5372, 0.0, 10.5671], [2.1769, 4.5838, 6.5], [4.7141, 4.5838, 7.8557], [3.2653, 6.8757, 7.8557], [5.8025, 6.8757, 9.2114], [3.2653, 6.8757, 10.5671], [4.7141, 4.5838, 10.5671], [5.0744, 0.0, 6.5], [7.6117, 0.0, 7.8557], [6.1629, 2.2919, 7.8557], [8.7001, 2.2919, 9.2114], [6.1629, 2.2919, 10.5671], [7.6117, 0.0, 10.5671], [7.2513, 4.5838, 6.5], [9.7885, 4.5838, 7.8557], [8.3397, 6.8757, 7.8557], [10.877, 6.8757, 9.2114], [8.3397, 6.8757, 10.5671], [9.7885, 4.5838, 10.5671], [3.6257, 2.2919, 6.5], [0.0, 0.0, 9.2114], [5.8025, 6.8757, 6.5], [2.1769, 4.5838, 9.2114], [8.7001, 2.2919, 6.5], [5.0744, 0.0, 9.2114], [10.877, 6.8757, 6.5], [7.2513, 4.5838, 9.2114], [-0.0111, -0.0052, 11.9108], [2.5247, -0.0167, 13.2473], [1.0885, 2.2919, 13.2437], [3.5553, 2.2615, 14.6928], [5.179, 1.528, 16.6961], [2.5158, 0.0121, 15.8831], [2.188, 4.589, 11.9108], [4.7327, 4.5912, 13.2615], [3.2653, 6.8757, 13.2601], [5.7795, 6.8641, 14.8403], [3.2653, 6.8757, 15.8847], [4.8062, 4.3914, 15.8883], [5.0876, 0.0062, 11.8919], [7.593, -0.0075, 13.2615], [6.1629, 2.2919, 13.462], [8.7705, 2.3223, 14.6926], [7.1468, 3.056, 16.6961], [7.5195, 0.1925, 15.8884], [7.2382, 4.5776, 11.8919], [9.801, 4.6004, 13.2474], [8.3397, 6.8757, 13.2052], [10.8998, 6.8873, 14.8402], [8.3397, 6.8757, 15.7938], [9.8099, 4.5717, 15.8832], [1.0884, 2.2919, 15.8947], [3.6278, 2.2912, 11.9323], [5.7965, 6.8775, 11.9396], [2.2007, 4.589, 14.6565], [8.6979, 2.2926, 11.9323], [5.0219, -0.0598, 14.5965], [10.883, 6.8738, 11.9396], [7.3038, 4.6437, 14.5966], [-0.0238, -0.0052, 14.6565]]}}}}, "for reference, copper's adatom on (111), calculated alike": {"migration barrier, eV": {"r²SCAN": 0.05, "PBEsol": 0.05, "RPBE": 0.05}, "activation energy, with its formation, eV": {"r²SCAN": 0.94, "PBEsol": 0.99, "RPBE": 0.75}}, "run_times": ["r²SCAN relaxation of the crystal, and its stresses in each functional, in the DFT code (4 atoms): 45 s on 16 vCPUs (AMD EPYC).", "r²SCAN relaxation of the clean face in the DFT code (16 atoms): 22 s on 16 vCPUs (Intel Xeon).", "r²SCAN relaxation (64 atoms): 25 s on 16 vCPUs (Intel Xeon).", "r²SCAN single point, with a search for lower electronic states, in the DFT code, 4 runs (64 to 65 atoms): 279 to 471 s each on 16 vCPUs (Intel Xeon, Intel Xeon 6975P-C).", "PBEsol single point, with a search for lower electronic states, in the DFT code, 2 runs (64 to 65 atoms): 87 to 97 s each on 16 vCPUs (Intel Xeon).", "RPBE single point, with a search for lower electronic states, in the DFT code, 2 runs (64 to 65 atoms): 91 to 132 s each on 16 vCPUs (AMD EPYC 9755, Intel Xeon 6975P-C).", "r²SCAN vibrations in the DFT code, 3 runs (64 to 65 atoms): 172 to 756 s each on 16 vCPUs (AMD EPYC).", "search for forms and paths on a learned potential (65 atoms): 272 s on 16 vCPUs (AMD EPYC).", "r²SCAN single points on proposed structures in the DFT code (65 atoms): 82 s on 16 vCPUs (Intel Xeon).", "r²SCAN relaxation, 2 runs (65 atoms): 12 to 13 s each on one H100.", "r²SCAN climbing-image elastic band in the DFT code, 2 runs (65 atoms): 22 to 29 s each on one H100.", "RPBE single point, with a search for lower electronic states, in the DFT code, 2 runs (65 atoms): 17 to 23 s each on one H100.", "PBEsol single point, with a search for lower electronic states, in the DFT code, 2 runs (65 atoms): 14 to 18 s each on one H100.", "r²SCAN vibrations, for some of the atoms, in the DFT code, 2 runs (65 atoms): 1,099 to 1,385 s each on 16 vCPUs (Intel Xeon 6975P-C)."]}